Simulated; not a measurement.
{"formula": "Co5Pt4", "space_group": "I4/mmm", "property": "magnetocrystalline anisotropy and orbital moments", "method": {"name": "r²SCAN with spin–orbit coupling, in the projected form, by second variation, summed by tetrahedra, without the spins' canting", "program": "dft", "known_error": "On 20 ferromagnetic metals in our tests, given their measured structures and orders, it had the measured easy direction for 16 and the anisotropy constant within a factor of two for 10, but another order can reverse its sign. r²SCAN has no unique form for spins that can tilt. On 60 random magnets with small cells, in the DFT code but with smearing, older PAW data and coarser k-meshes, the spin–orbit part in its multicollinear form, which we trust less, differed from the projected form's by a median of 21%, and had the other sign for 6."}, "notes": ["The anisotropy field is 2K/M, the magnetic hardness is √(K/μ₀M²), and the bound on the energy product is for a coercivity as large as that field.", "With so heavy an element, second variation can be a third off a self-consistent result.", "The anisotropy is for 0 K, and includes the dipolar energy. We haven't tested the orbital moments against measurements.", "An element's sites are numbered as they come in the structure.", "The remaining notes are on the crystal's structure and ground state.", "r²SCAN puts the magnetic metals Cr, Fe and Co too low in energy beside many of their compounds, so one that has been made can seem unstable, most of all where that element is among its competing phases.", "r²SCAN can give a metal moments that are too large, or that the real one lacks, and can choose the wrong order."], "structure": {"cell": {"a": 7.953, "c": 3.73}, "sites": [["Co", "2a", 0, 0, 0], ["Co", "8i", 0.3492, 0, 0], ["Pt", "8h", 0.3337, 0.3337, 0]], "relaxed_in": "r²SCAN", "starting_structure": "a calculated one from the Alexandria database"}, "values": {"anisotropy_constant_MJ_per_m3": 6.49, "anisotropy_energy_meV_per_magnetic_atom": 0.96, "easy_axis": "c", "direction_is_clear_of_the_k_point_error": true, "anisotropy_field_T": 15, "magnetic_hardness_parameter": 2.57, "bound_on_the_energy_product_kJ_per_m3": 245, "spin_magnetisation_T": 1.11, "orbital_moments_μB": {"spins along c": {"Co1": 0.109, "Co2": 0.08, "Pt": 0.077}, "spins along a": {"Co1": 0.048, "Co2": 0.069, "Pt": 0.083}}}, "ground_state": {"method": "r²SCAN", "program": "dft", "energy_above_hull_meV_per_atom": 61, "magnetic_order": "ferromagnetic"}, "notes_on_the_results": {"notes": ["Spin–orbit coupling is added to the collinear state by second variation. In r²SCAN the spin moments within atomic spheres are Co1 2.13, Co2 2.11, Pt 0.34 μB. The magnetic atoms are taken to be those of Co1 and Co2.", "The easy axis is c. Spins at right angles to it, along a, cost 0.96 meV per magnetic atom more, so K = 6.49 MJ/m³, to within about 0.34 from the k-points and how they are summed.", "In meV per magnetic atom, the energy along a less that along c is made of +0.98 from spin–orbit coupling in second variation with smearing, −0.03 from removing the smearing and +0.00 from the dipolar fields between the atoms (without a sample's shape). Half the change in each element's spin–orbit energy is Co +0.28, Pt +0.78. That splits what two elements cause together equally between them, and would add up to the first part if second order were exact.", "Orbital moments are means over a site's atoms, projected on orthogonalised (Löwdin) atomic orbitals, in second variation, and positive where parallel to the atom's spin.", "The dipolar part is summed over the spin density of the run without spin–orbit coupling. It leaves out each atom's field on itself, taking an atom to be all the points that lie nearest to it.", "In its projected form, r²SCAN sees the spin density only along the direction that is being tested, so a tilt of the spins away from that direction has no exchange field. Symmetry lets the spins cant when they lie along some of these directions. The projected form leaves out the energy of that canting, which can exceed the whole anisotropy, and reverse its sign.", "The finest k-mesh has 2,880 points. The directions' energies are summed on it by tetrahedra, which have no smearing but converge more slowly with the k-mesh. The density, the spin and orbital moments and the elements' shares have a Gaussian smearing of 0.1 eV. The PAW data and the cutoff, of 627 eV, are the defaults of the DFT code.", "The remaining notes are on the crystal's structure and ground state.", "Another structure of this formula, one from Alexandria in space group I4/mmm too but with its atoms arranged differently, lies 39 meV per atom below the crystal."]}, "run_times": {"this_property": ["r²SCAN single point (9 atoms, 360 k-points, spin-polarised): 22 s on 4 vCPUs (Intel Xeon).", "NumPy and SciPy, dipolar sum over the spin density: 5 s on 4 vCPUs (Intel Xeon).", "r²SCAN single point with force-theorem magnetic anisotropy, continued from the converged state (9 atoms, 360 k-points, 2,880-point k-mesh for the non-self-consistent bands, spin-polarised): 3.4 min on 4 vCPUs (Intel Xeon).", "Together these used 16 vCPU-minutes."]}}